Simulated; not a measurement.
{"formula": "WSi2", "space_group": "I4/mmm", "property": "dilute substitutional solute", "of": {"solute": "In"}, "method": {"name": "r²SCAN supercell, relaxed in a fixed cell and corrected for its strain", "program": "dft", "known_error": "In pure non-magnetic metals, plain r²SCAN missed 22 measured heats of solution by 0.13 eV on average and up to 0.5, 32 changes of volume by 0.6 Å³ and up to 3.8, with transition metals' the worst, and 18 bindings with a vacancy by 0.07 eV and up to 0.2, and all three heats at saturation were 0.3 to 0.7 eV too high; no compound was checked."}, "notes": ["One atom of In took the place of one of Si or W in a supercell of 60 atoms that repeats every 10.2 Å, and the atoms were relaxed in the fixed cell. Each of two unlike sites was calculated.", "No site between the atoms was calculated. Each relaxation kept its starting symmetry, so a lower form with less would have been missed. Zero-point motion and the entropy of vibrations are left out.", "The values leave out spin–orbit coupling."], "caution": "Some of these results are doubtful; see the notes after them.", "values": {"replaces": "Si", "heat_of_solution_from_its_element_eV": 1.94, "chemical_potential_of_the_replaced_atom_for_that_heat_from_its_element_eV": -0.46, "heat_of_solution_at_saturation_eV": 1.94, "change_of_volume_Å3_per_solute_atom": 9.0, "strongest_binding_with_a_neighbouring_vacancy_that_is_not_rare_at_that_chemical_potential_eV": null}, "structure": {"cell": {"a": 3.212, "c": 7.803}, "sites": [["W", "2a", 0, 0, 0], ["Si", "4e", 0, 0, 0.3349]], "relaxed_in": "r²SCAN", "starting_structure": "a measured one from the Crystallography Open Database"}, "ground_state": {"method": "r²SCAN", "program": "dft", "energy_above_hull_meV_per_atom": 0, "magnetic_order": "none"}, "notes_on_the_results": {"notes": ["With a vacancy of Si at 2.63 Å, a check fails. The electrons or holes that it frees crowd the bands of so small a supercell, which can make its energy far too high. So any figure below for the binding energy is only as calculated, and doesn't count as a value.", "Its heat of solution on Si is 1.94 eV, counted from tetragonal In (space group I4/mmm). That is for the growth of the host that favours the solute most, with a chemical potential, counted from the element at 0 K, of −0.46 eV for Si, in equilibrium with solid W₃Si₄ from Alexandria. It would be 4.93 eV on W, in the growth that favours each. So those differences aren't site preferences. In a growth in which the host is poorest in Si, the In prefers the site of Si to that of W by 3.90 eV. In a growth in which the host is poorest in W, the In prefers the site of Si to that of W by 2.53 eV. None of the compounds of In that were calculated would form first in that growth, so the heat at saturation is the same. The higher that is, the less dissolves.", "Relaxing moves the nearest atoms: 5 Si by 0.05 Å outwards on average; 5 W by 0.09 Å outwards on average. By the cell's stress and the host's bulk modulus, each atom of In would swell the crystal by 9.0 Å³, or 67% of a mean atom's volume. For the fixed cell's strain, 0.05 eV has been taken off its energy there. For so large a misfit, larger cells changed the heats by up to 0.2 eV in our tests. No moment was put on the solute.", "Its binding energy with a vacancy of Si at 2.63 Å is 0.11 eV, so they attract. There the In, which is on Si, moves 0.27 Å towards the empty site. With other neighbours it is 0.54 eV for W at 2.61 Å, 0.27 eV for W at 2.61 Å and 0.09 eV for Si at 2.58 Å. Each is counted from the solute and the vacancy in cells of their own, with every cell corrected for its strain. A lone vacancy takes 1.91 eV on Si and 3.13 eV on W, in the growth for which the heat of solution is given. A kind that takes over 0.3 eV more than the cheapest is rare, and its binding doesn't count.", "With the In on W, a check fails. The electrons or holes that it frees crowd the bands of so small a supercell, which can make its energy far too high. That bears on no value, but does on any figure above for that site or pair.", "The remaining notes are on the crystal's structure and ground state.", "Learned potentials relaxed some other structures of this formula and put them higher, and DFT didn't calculate them, so one may still be lower."]}, "run_times": {"this_property": ["Choice of a supercell: 3 s on 16 vCPUs (AMD EPYC).", "r²SCAN single point (3 atoms, 4,000 k-points): 46 s on 4 vCPUs (Intel Xeon 6975P-C).", "r²SCAN single point, 18 runs: from 13 s (3 atoms, 4,000 k-points) to 4.2 min (59 atoms, 200 k-points) on 16 vCPUs (AMD EPYC), summing to 23 min.", "r²SCAN relaxation in a fixed cell, 16 runs (3×3×3 k-mesh): from 14 s (60 atoms, 4 steps) to 84 s (59 atoms, 6 steps) on 16 vCPUs (AMD EPYC), summing to 9.6 min.", "Together these used 8.7 vCPU-hours.", "Its runs, timed or not, include those on the perfect crystal, but not any shared ones behind its elements' energies and its competing phases."]}}